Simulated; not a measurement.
{"formula": "FePdPtAu", "space_group": "P4mm", "property": "optical response and colour of a metal", "method": {"name": "r²SCAN", "program": "dft", "known_error": "In our tests on 21 metals, its reflectance near 633 nm missed the measured one by 4 percentage points in the median, but by 19 to 28 in copper, TiN and AuAl₂, and in an earlier test by 38 in VN."}, "notes": ["The spectrum is that of independent particles, without local fields or spin–orbit coupling. The free electrons' damping isn't calculated, but taken as 0.1 eV. The transitions between bands are smeared by 0.1 eV, and their lifetimes, which would smooth peaks and dips, are left out.", "A reflectance is a flat surface's at normal incidence, and the colour is that of its mirror reflection in daylight. They and ε are means over polarisations. The film is free-standing and has that mean ε, and the sunlight is AM1.5G. The sphere is far smaller than the wavelength, and a value for a range is a mean over photon energy.", "r²SCAN puts the filled d bands of Au too high, so any transitions from them begin too low, in a true metal by some tenths of an eV. These are the figures of the magnetic order that is given, and can change much with that order. The plasma energy and colour can be far off if the moments are false.", "The lowest plasmon is taken as the first energy at which ε₁ rises through zero with an ε₂ under 2, or under 5 if that zero is sharp.", "The remaining notes are on the crystal's structure and ground state.", "r²SCAN puts the magnetic metals Cr, Fe and Co too low in energy beside many of their compounds, so one that has been made can seem unstable, most of all where that element is among its competing phases.", "r²SCAN can give a metal moments that are too large, or that the real one lacks, and can choose the wrong order."], "values": {"unscreened_plasma_energy_of_free_electrons_eV": 6.08, "least_unscreened_plasma_energy_over_polarisations_eV": 5.94, "polarisation_of_plasmon_and_onset": "none, as they are those of the mean ε", "lowest_plasmon_eV": null, "interband_onset_eV": null, "reflectance_percent": {"450 nm": 61, "550 nm": 61, "633 nm": 62, "650 nm": 62}, "permittivity_at_633_nm": {"ε1": -6.5, "ε2": 25}, "interband_ε2": {"0.5 eV": 52, "0.75 eV": 40, "1 eV": 30, "1.25 eV": 28, "1.5 eV": 27, "2 eV": 24, "3 eV": 13, "5 eV": 5.4}, "plasmonic_quality_−ε1/ε2_at_633_nm": 0.26, "colour_CIELAB": {"L*": 82, "a*": 1, "b*": 0, "C*": 1}, "sunlight_absorbed_by_an_opaque_piece_percent": 34, "daylight_through_a_10_nm_film_percent": 19, "width_of_hyperbolic_range_eV": 0.0, "absorption_of_a_small_sphere_in_water_um2_per_um3": {"400 to 700 nm": 14, "700 to 1350 nm": 4.6}, "mean_interband_ε2_from_800_to_2500_nm": 34}, "structure": {"cell": {"a": 2.878, "c": 7.334}, "sites": [["Fe", "1a", 0, 0, 0], ["Pd", "1b", 0.5, 0.5, 0.2243], ["Pt", "1b", 0.5, 0.5, 0.7809], ["Au", "1a", 0, 0, 0.4984]], "relaxed_in": "r²SCAN", "starting_structure": "a calculated one from the Alexandria database"}, "ground_state": {"method": "r²SCAN", "program": "dft", "energy_above_hull_meV_per_atom": 43, "magnetic_order": "ferromagnetic"}, "notes_on_the_results": {"notes": ["The free electrons' plasma energy is 6.08 eV (6.2 across c and 5.9 along c). The mean ε₁ first rises through zero at 7.87 eV, but with an ε₂ of 3.7 that is too damped to count as a plasmon. With such a loss a zero counts only if its width is under a fifth of its energy, and this one's width is more than that energy. The mean ε has no plasmon up to 24 eV.", "The mean ε₂ of the transitions between bands is already over 1 at 0.3 eV, the lowest energy that is looked at, so no onset is given.", "At 633 nm, depending on the polarisation, it reflects 65% across c and 56% along c, a contrast of 9 points.", "The absorption of a small sphere of it in water has no strong, clear peak between 0.5 and 5 eV, but rises to 94 μm² per μm³ by 5 eV. The sphere's plasmon needs ε₁ near −3.5 and a small ε₂.", "From 7.45 eV to 8 eV, the highest that is looked at, ε₁ is negative for one polarisation and positive for another, and that is the widest of several such stretches. But to count as hyperbolic it has to be larger in size than ε₂ in both, and no such range is 0.05 eV wide. Within that stretch it comes nearest at 7.79 eV, where ε is −0.12 + 3.6i across c and 0.12 + 3.7i along c."]}, "run_times": {"this_property": ["r²SCAN single point with independent-particle optics (4 atoms, 3,468 k-points, 1,734-point k-mesh for the optics, 74 bands, k·p interpolation between the k-points, spin-polarised): 2.9 min on 4 vCPUs (AMD EPYC)."]}}